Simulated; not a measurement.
{"conductor": "Rh (fcc)", "space_group": "Fm-3m (225)", "shape": "a free-standing (111) film", "atoms_in_the_bare_cut's_repeat": "Rh14", "cover_on_the_upper_face": "F", "nominal_thickness_nm_at_r²SCAN's_lattice": 3.08, "series": ["The (111) films of Rh (fcc), with F on the upper face", "Covers on the 3.08 nm (111) film of Rh (fcc)"], "about": "The ballistic conductance counts the channels that are open along the current, with the atoms at rest. It's the most that this perfect periodic structure could pass, with ideal contacts, and isn't a resistivity: a real line conducts far less once it's longer than a mean free path, and roughness can scatter its surface's states most.", "method": "Plane-wave PAW DFT in VASP, in r²SCAN, PBEsol and RPBE, at 450 eV, with the datasets F and Rh_pv, about 13 Å of vacuum and no dipole correction. The structure is r²SCAN's, and in PBEsol and RPBE it's scaled evenly to that method's own bulk volume, without being relaxed again. The self-consistent run, which gives the work function, has a Gaussian smearing of 0.06 eV, and k-points that span 60 Å or more. In its fixed potential we took the bands and their slopes at 340 k-points in r²SCAN. Our own script then continued each level linearly across its cell of that mesh, found the chemical potential at 300 K, and averaged the number of open channels over the electrons' energies. The bulk's values are calculated likewise, along the same direction. The nominal thickness is that of a layer that holds the conductor's atoms at the bulk's mean volume for an atom. The adsorption energy is over the bare film and half of a molecule of F2, at 0 K and with no zero-point energy, so a negative one binds. 1 fΩ m² is 10⁻¹⁵ Ω m², and one quantum is 77.5 µS.", "structure_found_by": "It's a flat cut through the crystal. It keeps r²SCAN's bulk lattice along its plane, in the shortest repeat. PBEsol relaxed all its atoms, both as cut and from a shaken start with no symmetry. The shaken one ended no lower, to within 6 meV, so r²SCAN then relaxed the other. Longer repeats and other packings weren't searched, so it needn't be the lowest form, and a real film might reconstruct or break up. One F atom in each 2 of those repeats was then set on the upper face at 6 places in turn, and the whole film was shaken and relaxed in PBEsol. Those ended up to 0.17 eV apart, and r²SCAN relaxed the lowest, in any symmetry that it nearly had and that cost it no energy. It did the same for the next that was over 0.02 eV higher, and this is the lower of the two. Other coverages, other orders and starts beneath the face weren't tried. The cover has one atom in every 2 repeats of the bare film, or 8.0 per nm². It's perfectly ordered, so it changes the bands but scatters nothing. Its atoms lie 2.7 Å apart, in rows that are 4.7 Å apart and run at 60° to [10-1] and 30° to [1-21]. r²SCAN's relaxation has 0.1 eV of smearing, and k-points that span 40 Å or more. With those it also tried a start with parallel moments and one with mixed signs. No moment of 0.1 μB stayed that lowers the cell by 3 meV, so the final runs start with no spin. The bare film, with which it's compared, is magnetic.", "tests": "Our sums gave free electrons' exact conductance within 1% in one, two and three dimensions, but they can miscount at a node or a small gap, usually upwards, unless the mesh there is very fine. Several metals' bulk conductances are within about 1% of those that a second code, our DFT code, gave by another method, and CoSi's and CuAl2's within 3%. A finer mesh moved most tested bulks' by at most about 1%. In seven films, of Cu, Ru, Mo, NiAl, MoP, CoSi and NbAs, a cutoff of 600 eV, 5 Å more vacuum, denser k-points or a finer mesh for the bands moved r²SCAN's conductance by at most 1.1%, its excess energy by 0.4% and its work function by 0.03 eV (0.7%). ", "lab_check": "The conductance hasn't been checked against measurements. The work functions missed our check, on 24 clean faces of ten elements, in films of 1.5 nm or more, against Derry, Kern and Worth's recommended values (as arXiv:1902.07811 quotes them). On average r²SCAN's were 0.28 eV (5.9%) off, PBEsol's 0.20 eV (4.2%) and RPBE's 0.41 eV (8.7%), mostly too low, where our mark was 5%. Their changes between faces were 38 to 43% off, against a mark of 35%, though about 89% had the right sign.", "doubts": ["Some of these results are doubtful; see the notes after them."], "results": {"r²SCAN": {"ballistic_conductance_along": {"[10-1]": {"in_quanta_of_2e2_over_h_per_nm_of_width": 62.3, "per_area_of_the_cross_section_per_fOhm_m2": 1.57, "the_bulk's_per_fOhm_m2": 2.31, "over_the_bulk's": 0.679, "over_the_bare_film's": 0.858, "quanta_with_the_chemical_potential_shifted_by_eV": {"-0.2": 63.9, "-0.1": 64.1, "+0.1": 59.8, "+0.2": 59.1}, "conductivity_over_the_bulk's_if_all_states_had_one_lifetime": 0.477}, "[1-21]": {"in_quanta_of_2e2_over_h_per_nm_of_width": 64.0, "per_area_of_the_cross_section_per_fOhm_m2": 1.61, "the_bulk's_per_fOhm_m2": 2.31, "over_the_bulk's": 0.699, "over_the_bare_film's": 0.899, "quanta_with_the_chemical_potential_shifted_by_eV": {"-0.2": 64.9, "-0.1": 65.5, "+0.1": 62.1, "+0.2": 62.5}, "conductivity_over_the_bulk's_if_all_states_had_one_lifetime": 0.523}}, "the_bulk's_density_of_states": 1.23, "mean_of_the_two_faces'_work_functions_eV": 5.96, "adsorption_energy_eV_per_atom": -2.65}, "PBEsol": {"lengths_scaled_by": 0.9935, "ballistic_conductance_along": {"[10-1]": {"in_quanta_of_2e2_over_h_per_nm_of_width": 62.9, "per_area_of_the_cross_section_per_fOhm_m2": 1.6, "the_bulk's_per_fOhm_m2": 2.33, "over_the_bulk's": 0.686, "over_the_bare_film's": 0.856, "quanta_with_the_chemical_potential_shifted_by_eV": {"-0.2": 63.5, "-0.1": 64.2, "+0.1": 60.2, "+0.2": 60.2}, "conductivity_over_the_bulk's_if_all_states_had_one_lifetime": 0.477}, "[1-21]": {"in_quanta_of_2e2_over_h_per_nm_of_width": 65.2, "per_area_of_the_cross_section_per_fOhm_m2": 1.65, "the_bulk's_per_fOhm_m2": 2.32, "over_the_bulk's": 0.712, "over_the_bare_film's": 0.909, "quanta_with_the_chemical_potential_shifted_by_eV": {"-0.2": 65.1, "-0.1": 65.9, "+0.1": 62.8, "+0.2": 63.3}, "conductivity_over_the_bulk's_if_all_states_had_one_lifetime": 0.525}}, "density_of_states_at_the_chemical_potential_per_eV_and_atom_of_the_conductor": 1.33, "the_bulk's_density_of_states": 1.24, "mean_of_the_two_faces'_work_functions_eV": 5.95, "adsorption_energy_eV_per_atom": -2.47}, "RPBE": {"lengths_scaled_by": 1.0128, "ballistic_conductance_along": {"[10-1]": {"in_quanta_of_2e2_over_h_per_nm_of_width": 61.7, "per_area_of_the_cross_section_per_fOhm_m2": 1.53, "the_bulk's_per_fOhm_m2": 2.26, "over_the_bulk's": 0.679, "over_the_bare_film's": 0.859, "quanta_with_the_chemical_potential_shifted_by_eV": {"-0.2": 63.4, "-0.1": 63.3, "+0.1": 59.3, "+0.2": 58.9}, "conductivity_over_the_bulk's_if_all_states_had_one_lifetime": 0.471}, "[1-21]": {"in_quanta_of_2e2_over_h_per_nm_of_width": 63.7, "per_area_of_the_cross_section_per_fOhm_m2": 1.59, "the_bulk's_per_fOhm_m2": 2.26, "over_the_bulk's": 0.703, "over_the_bare_film's": 0.907, "quanta_with_the_chemical_potential_shifted_by_eV": {"-0.2": 64.7, "-0.1": 64.7, "+0.1": 62.0, "+0.2": 62.3}, "conductivity_over_the_bulk's_if_all_states_had_one_lifetime": 0.52}}, "density_of_states_at_the_chemical_potential_per_eV_and_atom_of_the_conductor": 1.48, "the_bulk's_density_of_states": 1.38, "mean_of_the_two_faces'_work_functions_eV": 5.76, "adsorption_energy_eV_per_atom": -2.16}}, "agreement_on_the_conductance_per_area": {"[10-1]": {"range_across_methods_as_percent_of_their_mean": 4, "it_is": "below the bulk's in every method"}, "[1-21]": {"range_across_methods_as_percent_of_their_mean": 4, "it_is": "below the bulk's in every method"}}, "inside_the_film": {"about": "In r²SCAN. The shares of the conductance along [10-1] weigh each state by its projections on the atoms' spheres, which favour d orbitals.", "layers": 14, "spacings_of_the_top_layers_in_the_bulk_and_here_A": [[2.197, 2.144], [2.197, 2.197], [2.197, 2.204]], "the_cover": {"atoms_per_nm2": 8.0, "height_over_the_conductor's_highest_atom_A": 1.61, "bonds_within_1.25_times_its_shortest_A": {"Rh": [2.09, 2.16, 2.59]}, "percent_of_the_conductance": 0.3}, "percent_of_the_conductance_by_layer_from_the_top": [["Rh2", 7.8], ["Rh2", 7.3], ["Rh2", 6.5], ["Rh2", 6.8], ["Rh2", 7.0], ["Rh2", 7.0], ["Rh2", 7.0], ["Rh2", 7.0], ["Rh2", 7.1], ["Rh2", 7.0], ["Rh2", 6.7], ["Rh2", 6.3], ["Rh2", 7.7], ["Rh2", 8.3]], "surface_states": {"about": "States with over three quarters of their weight within 5 Å of the outermost atoms. We haven't tested which of them are topological.", "percent_of_the_conductance": 0, "percent_of_the_atoms_that_lie_there": 38}}, "structure_in_r²SCAN": {"repeat_A": [[4.0353, 2.3298, 0.0], [-1.3451, 2.3298, 0.0]], "currents'_directions": {"[10-1]": [1.0, 0.0, 0.0], "[1-21]": [0.0, -1.0, 0.0]}, "atoms_A": [["Rh", 1.339, 0.79, 7.571], ["Rh", -0.006, 0.014, 9.725], ["Rh", 2.684, 1.568, 11.901], ["Rh", 1.338, 0.791, 14.109], ["Rh", -0.008, 0.014, 16.307], ["Rh", 2.681, 1.567, 18.502], ["Rh", 1.336, 0.792, 20.701], ["Rh", -0.009, 0.017, 22.898], ["Rh", 2.678, 1.569, 25.097], ["Rh", 1.328, 0.794, 27.295], ["Rh", -0.012, 0.025, 29.484], ["Rh", 2.685, 1.577, 31.679], ["Rh", 1.324, 0.76, 33.943], ["Rh", -0.034, 0.028, 36.036], ["Rh", 2.685, 3.121, 7.57], ["Rh", 1.338, 2.344, 9.724], ["Rh", 4.029, 3.897, 11.902], ["Rh", 2.684, 3.121, 14.109], ["Rh", 1.336, 2.344, 16.306], ["Rh", 4.026, 3.897, 18.504], ["Rh", 2.681, 3.123, 20.701], ["Rh", 1.334, 2.347, 22.898], ["Rh", 4.024, 3.898, 25.096], ["Rh", 2.678, 3.123, 27.29], ["Rh", 1.33, 2.353, 29.494], ["Rh", 4.026, 3.914, 31.706], ["Rh", 2.668, 3.108, 33.837], ["Rh", 1.306, 2.316, 36.032], ["F", 2.713, 2.012, 37.643]]}, "notes_on_the_results": {"doubts": ["Of the bare film. It has moments in r²SCAN, unlike the bulk in these runs. r²SCAN tends to overestimate a metal's moments, so they may be too large or spurious.", "Of the bare film. The methods differ by over half on the largest moment, which is part of their spread."]}, "run_times": ["r²SCAN relaxation of a bulk crystal, in VASP, 2 runs (1 atoms): 15 to 30 s each on 16 vCPUs (AMD EPYC).", "r²SCAN bands of a bulk crystal, in VASP (1 atoms): 231 s on 16 vCPUs (Intel Xeon).", "PBEsol relaxation of a bulk crystal, in VASP, 2 runs (1 atoms): 5 to 12 s each on 16 vCPUs (AMD EPYC).", "PBEsol bands of a bulk crystal, in VASP (1 atoms): 99 s on 16 vCPUs (AMD EPYC).", "RPBE relaxation of a bulk crystal, in VASP, 2 runs (1 atoms): 14 to 16 s each on 16 vCPUs (AMD EPYC).", "RPBE bands of a bulk crystal, in VASP (1 atoms): 103 s on 16 vCPUs (AMD EPYC).", "PBEsol relaxation of a film, in VASP, 2 runs (14 atoms): 430 to 1,742 s each on 16 vCPUs (AMD EPYC).", "r²SCAN relaxation of a film, in VASP, 2 runs (14 atoms): 1,617 to 3,522 s each on 16 vCPUs (AMD EPYC, Intel Xeon).", "r²SCAN single point of a film, in VASP, 5 runs (14 atoms): 2,394 to 17,354 s each on 16 vCPUs (AMD EPYC, Intel Xeon).", "r²SCAN bands of a film, in VASP (14 atoms): 7,528 s on 16 vCPUs (Intel Xeon).", "r²SCAN single point of a bulk crystal, in VASP (1 atoms): 71 s on 16 vCPUs (Intel Xeon).", "PBEsol bands of a film, in VASP (14 atoms): 1,290 s on 16 vCPUs (Intel Xeon).", "PBEsol single point of a film, in VASP, 3 runs (14 atoms): 817 to 3,085 s each on 16 vCPUs (AMD EPYC, Intel Xeon).", "PBEsol single point of a bulk crystal, in VASP (1 atoms): 22 s on 16 vCPUs (AMD EPYC).", "RPBE bands of a film, in VASP (14 atoms): 1,918 s on 16 vCPUs (AMD EPYC).", "RPBE single point of a film, in VASP, 3 runs (14 atoms): 789 to 3,097 s each on 16 vCPUs (AMD EPYC, Intel Xeon).", "RPBE single point of a bulk crystal, in VASP (1 atoms): 17 s on 16 vCPUs (AMD EPYC).", "PBEsol relaxation of a film, in VASP, which ended unfinished (29 atoms): 13,044 s on 32 vCPUs (Intel Xeon).", "PBEsol relaxation of a film, in VASP, 8 runs (29 atoms): 532 to 10,881 s each on 32 vCPUs (AMD EPYC, Intel Xeon).", "r²SCAN relaxation of a film, in VASP, 2 runs (29 atoms): 5,791 to 27,649 s each on 32 vCPUs (AMD EPYC, Intel Xeon).", "r²SCAN single point of a film, in VASP, 5 runs (29 atoms): 8,779 to 52,487 s each on 32 vCPUs (AMD EPYC).", "r²SCAN relaxation of a film, in VASP, which ended unfinished (29 atoms): 24,622 s on 32 vCPUs (AMD EPYC).", "single point or bands in VASP, with no result as it stopped with an error: 22,585 s on 32 vCPUs (AMD EPYC).", "r²SCAN bands of a film, in VASP (29 atoms): 17,040 s on 32 vCPUs (AMD EPYC).", "r²SCAN relaxation of a molecule, in VASP, 2 runs (2 atoms): 22 to 31 s each on 16 vCPUs (AMD EPYC).", "r²SCAN single point of a molecule, in VASP (2 atoms): 42 s on 16 vCPUs (AMD EPYC).", "PBEsol bands of a film, in VASP (29 atoms): 5,956 s on 32 vCPUs (Intel Xeon).", "PBEsol relaxation of a molecule, in VASP, 2 runs (2 atoms): 6 to 47 s each on 16 vCPUs (AMD EPYC).", "PBEsol single point of a molecule, in VASP (2 atoms): 12 s on 16 vCPUs (AMD EPYC).", "RPBE bands of a film, in VASP (29 atoms): 9,418 s on 32 vCPUs (AMD EPYC).", "RPBE relaxation of a molecule, in VASP, 2 runs (2 atoms): 8 to 17 s each on 16 vCPUs (AMD EPYC).", "RPBE single point of a molecule, in VASP (2 atoms): 12 s on 16 vCPUs (AMD EPYC)."]}